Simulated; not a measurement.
{"formula": "Ni2ZrAl", "space_group": "Fm-3m", "property": "relaxed structure and ground state", "method": {"name": "PBE", "program": "VASP 6.6.1", "in_general": "The crystal is relaxed with density functional theory in VASP, a plane-wave PAW code, using PBE, a GGA functional, with spin. DFT starts from a learned potential's guess (PET-MAD or PET-OMat) where that lies near the starting structure, and from the starting structure too where the guess goes far. A few collinear magnetic orders are tried wherever a moment survives, and the relaxation keeps the starting symmetry unless such an order lowers it. All this is at 0 K, for perfectly ordered crystals, without zero-point energy, spin–orbit coupling, a Hubbard U or long-range dispersion forces. VASP gives the energies, forces and stresses, and our own optimiser moves the atoms and the cell, with the stress corrected for the finite cutoff."}, "values": {"volume_Å3_per_atom": 14.4, "density_g_per_cm3": 6.79, "formation_energy_eV_per_atom": -0.614, "band_gap_eV": 0.0, "magnetic_order": "none"}, "structure": {"cell": {"a": 6.131}, "sites": [["Ni", "8c", 0.25, 0.25, 0.25], ["Zr", "4a", 0, 0, 0], ["Al", "4b", 0.5, 0.5, 0.5]], "relaxed_in": "PBE", "starting_structure": "a calculated one from the Materials Project", "before_relaxation": {"space_group": "Fm-3m", "cell": {"a": 6.08}, "sites": [["Ni", "8c", 0.25, 0.25, 0.25], ["Zr", "4a", 0, 0, 0], ["Al", "4b", 0.5, 0.5, 0.5]]}}, "notes_on_the_results": {"notes": ["Relaxed Ni₂ZrAl: space group Fm-3m, 4 atoms in the primitive cell, 14.40 Å³ per atom, 6.79 g/cm³", "Neighbours: Ni has 4 Al at 2.65 Å, 4 Zr at 2.65 Å and 6 Ni at 3.07 Å. Zr has 8 Ni at 2.65 Å and 6 Al at 3.07 Å. Al has 8 Ni at 2.65 Å and 6 Zr at 3.07 Å.", "Formation energy: −0.614 eV per atom, from ferromagnetic fcc Ni (space group Fm-3m), hcp Zr (space group P6_3/mmc) and fcc Al (space group Fm-3m).", "Magnetism: no moments. No lower state came from starting with parallel or opposed spins.", "Band gap (PBE): none, so it is a metal. The density of states at the Fermi level, averaged over about 0.1 eV, is 0.84 per eV per atom."]}, "run_times": {"this_calculation": ["VASP, PBE single point, 9 runs (light settings): from 11 s (4 atoms, 8×8×8 k-mesh) to 74 s (8 atoms, 216 k-points, spin-polarised) on 16 vCPUs, summing to 4.6 min.", "The learned potential PET-OMat, finite-difference Hessian to precondition DFT's relaxation, 2 runs (4 atoms): 9 to 11 s each on 4 vCPUs (Intel Xeon).", "VASP, PBE relaxation, 2 runs (4 atoms, 2 steps): 25 s (7×7×7 k-mesh) and 51 s (12×12×12 k-mesh) on 16 vCPUs (AMD EPYC).", "VASP, PBE single point with band energies (4 atoms, 9×9×9 k-mesh, bands at 72 k-points): 25 s on 16 vCPUs (AMD EPYC).", "Together these used 1.7 vCPU-hours."]}}